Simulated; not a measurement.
{"formula": "Sr6Ag5Zn", "space_group": "Cmmm", "property": "relaxed structure and formation energy", "method": {"name": "r²SCAN", "program": "dft", "known_error": "On alloys and other crystals with few anions or none in our tests, it missed measured formation enthalpies by 0.05 eV per atom and volumes by 1.5% on average. Its competing phases and elements may have used any of our builds. Put on one zero, their energies agreed within 0.13 meV per atom in nine of ten, but about one magnetic run in fifty ended in another state."}, "notes": ["A learned potential took the relaxation's first steps, and DFT finished it. No distortion of lower symmetry was looked for, except any that an order of spins or orbitals brings, so the crystal may be unstable against one.", "The hull is built from a list of measured and predicted phases of these elements, in the same method. Most of those were relaxed by a learned potential and then loosely by DFT, which in a few left the potential's cell as it was.", "In our tests the cohesive energies of 22 transition metals missed by 0.4 eV per atom on average, and a compound carries its elements' errors in proportion.", "The states at the Fermi level are averaged over about 0.1 eV.", "A label such as Sr1 counts that element's sites, in the structure's order.", "The formation energy is relative to fcc Sr (ferromagnetic in r²SCAN, unlike the real metal; the moments lower that metal by about 8 meV per Sr atom), fcc Ag and hcp Zn.", "Our list of phases has no other structure of this formula, so none was compared."], "structure": {"cell": {"a": 5.523, "b": 16.572, "c": 7.748}, "sites": [["Sr", "4k", 0, 0, 0.2513], ["Sr", "8n", 0, 0.334, 0.2517], ["Ag", "2b", 0.5, 0, 0], ["Ag", "4i", 0, 0.1679, 0], ["Ag", "4j", 0, 0.1655, 0.5], ["Zn", "2c", 0.5, 0, 0.5]], "relaxed_in": "r²SCAN", "before_relaxation": {"source": "a calculated one from the Alexandria database", "space_group": "Cmmm", "cell": {"a": 5.549, "b": 16.659, "c": 7.868}, "sites": [["Sr", "4k", 0, 0, 0.2511], ["Sr", "8n", 0, 0.3339, 0.2517], ["Ag", "2b", 0.5, 0, 0], ["Ag", "4i", 0, 0.1678, 0], ["Ag", "4j", 0, 0.1652, 0.5], ["Zn", "2c", 0.5, 0, 0.5]]}}, "values": {"formation_energy_eV_per_atom": -0.214, "energy_above_hull_meV_per_atom": 60, "cohesive_energy_eV_per_atom": 2.43, "band_gap_eV": 0.0, "states_at_fermi_level_per_eV_per_atom": 0.84, "unenhanced_sommerfeld_coefficient_mJ_per_K2_per_mol_of_atoms": 1.98, "density_g_per_cm3": 5.29, "volume_Å3_per_atom": 29.54, "magnetic_order": "none", "dimensions_of_bonding": 3, "is_polar": false, "nearest_neighbours_Å": {"Sr–Ag": 3.35, "Sr–Zn": 3.36}, "neighbours": {"Sr1": "6 Ag (2 at 3.35, 2 at 3.38 and 2 at 3.40 Å), 2 Zn at 3.37 Å and 6 Sr (1 at 3.85, 1 at 3.89 and 4 at 3.90 Å)", "Sr2": "1 Zn at 3.36 Å, 7 Ag (4 at 3.37, 2 at 3.38 and 1 at 3.39 Å) and 6 Sr (1 at 3.85, 3 at 3.90 and 2 at 3.92 Å)", "Ag1": "8 Sr (4 at 3.37 and 4 at 3.38 Å)", "Ag2": "8 Sr (2 at 3.37, 4 at 3.38 and 2 at 3.40 Å)", "Ag3": "8 Sr (2 at 3.35, 4 at 3.37 and 2 at 3.39 Å)", "Zn": "8 Sr (4 at 3.36 and 4 at 3.37 Å) [cube]"}, "shortest_distances_of_other_pairs_Å": {"Ag–Zn": 3.87, "Ag–Ag": 3.87}, "lowest_mixture_of_other_formulas": [{"formula": "Sr4Ag3Zn", "space_group": "Pmm2", "share_of_atoms": 0.667, "formation_energy_eV_per_atom": -0.267, "structure_is_from": "OQMD"}, {"formula": "SrAg", "space_group": "Pnma", "share_of_atoms": 0.333, "formation_energy_eV_per_atom": -0.289, "structure_is_from": "the Materials Project"}], "energy_above_that_mixture_meV_per_atom": 60}, "notes_on_the_results": {"notes": ["No lower state came from starting with parallel spins. The first, coarse run had moments, which died in the relaxation."]}, "run_times": {"relaxation_and_ground_state": ["The learned potential PET-MAD, first guess at the structure, which DFT may not use (12 atoms): 11 s on 4 vCPUs (AMD EPYC).", "r²SCAN single point, 2 runs (12 atoms): 10 s (120 k-points, light settings) and 16 s (24 k-points, spin-polarised) on 4 vCPUs (AMD EPYC).", "r²SCAN single point, 3 runs (12 atoms): from 9 s (120 k-points, spin-polarised, light settings) to 12 s (270 k-points) on 16 vCPUs (AMD EPYC), summing to 30 s.", "r²SCAN relaxation, 3 runs (12 atoms, 4 steps): from 18 s (120 k-points, spin-polarised) to 21 s (270 k-points) on 16 vCPUs (AMD EPYC), summing to 59 s.", "r²SCAN single point with band energies (12 atoms, 144 k-points, bands at 116 k-points): 19 s on 16 vCPUs (AMD EPYC).", "Together these used 31 vCPU-minutes."]}}